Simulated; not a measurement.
{"material": "amorphous Zn₆₁Sn₃₉ oxide", "nominal_atomic_percent": {"O": 58.16, "Sn": 16.32, "Zn": 25.52}, "how_its_cells_were_made": "The learned potential PET-MAD-S 1.6 cooled 6 melts of about 98 atoms (starting temperature 3100 to 3700 K) at 68 to 81 K/ps, with its pressure corrected to DFT's, to 45% of their starting temperature, and then to 300 K in a few ps. VASP, in r²SCAN+rVV10 without spin, then relaxed each glass's atoms and volume at 0 K. Springs kept the hot anions from pairing. So fast a quench leaves more disorder than a real glass has, and the composition may really crystallise or unmix.", "cell": "Number 6 of 6. One cell's values scatter about the glass's.", "atoms_in_the_cell": {"O": 57, "Sn": 16, "Zn": 25}, "structure": {"method": "A learned potential's quench, last relaxed in r²SCAN+rVV10 by our DFT code.", "cubic_cell_side_angstrom": 10.678, "positions_angstrom": {"O": [[3.73, 1.11, 0.12], [5.59, 7.16, 6.16], [4.35, 8.99, 0.57], [6.0, 2.51, 2.48], [0.45, 2.36, 3.5], [1.32, 0.89, 0.99], [6.58, 8.12, 8.54], [9.02, 1.5, 8.13], [4.81, 7.7, 3.17], [0.77, 3.99, 0.65], [0.52, 8.4, 7.79], [6.03, 10.22, 6.72], [2.41, 9.88, 9.24], [7.51, 5.79, 4.13], [6.97, 5.51, 9.5], [3.32, 9.66, 5.62], [6.99, 8.14, 0.65], [10.28, 2.93, 6.0], [9.05, 1.54, 0.74], [7.6, 8.54, 4.42], [2.28, 7.45, 5.37], [9.57, 3.97, 9.26], [1.52, 6.5, 2.67], [10.14, 5.52, 4.63], [8.18, 2.94, 3.71], [10.63, 8.39, 4.32], [4.7, 4.9, 7.51], [3.48, 3.42, 9.56], [6.32, 2.44, 7.93], [2.21, 9.46, 2.56], [9.26, 7.53, 1.88], [4.36, 6.14, 10.37], [8.51, 9.69, 7.3], [0.97, 0.45, 6.25], [9.26, 9.7, 9.96], [5.29, 4.44, 4.4], [6.09, 5.6, 1.62], [10.03, 9.96, 2.3], [1.64, 5.95, 8.95], [8.54, 4.69, 1.47], [5.97, 2.0, 5.47], [8.47, 0.54, 4.96], [1.88, 3.41, 7.06], [2.18, 4.25, 4.22], [5.44, 10.67, 4.0], [3.78, 7.66, 8.26], [0.97, 1.84, 9.22], [8.6, 7.17, 6.91], [3.31, 1.85, 4.7], [7.23, 10.58, 2.07], [3.88, 1.18, 7.62], [6.1, 2.99, 10.47], [7.61, 4.39, 6.85], [6.34, 0.34, 9.63], [1.31, 8.36, 0.33], [3.31, 3.61, 1.62], [9.43, 6.83, 9.94]], "Sn": [[0.62, 8.2, 2.29], [2.66, 10.06, 0.61], [4.48, 0.56, 5.74], [7.09, 8.46, 6.41], [5.85, 3.8, 6.28], [5.39, 6.46, 8.65], [7.82, 6.28, 0.47], [6.98, 1.29, 3.82], [7.3, 0.6, 7.86], [6.99, 4.3, 2.87], [8.54, 9.37, 1.11], [4.84, 1.89, 9.29], [1.54, 2.58, 5.26], [1.98, 7.91, 9.12], [2.17, 2.54, 0.17], [9.33, 8.22, 8.49]], "Zn": [[2.83, 4.63, 8.13], [4.68, 7.19, 1.28], [10.04, 0.88, 9.78], [4.79, 4.36, 0.42], [0.1, 5.38, 9.87], [1.37, 5.98, 4.67], [9.28, 9.71, 4.25], [6.12, 9.12, 3.11], [3.21, 8.56, 3.91], [10.53, 1.16, 2.22], [9.79, 1.06, 6.3], [9.85, 3.66, 4.19], [9.57, 3.37, 0.5], [1.71, 4.64, 2.29], [8.79, 5.49, 5.97], [1.99, 0.65, 7.97], [0.08, 3.17, 7.92], [9.01, 6.99, 3.81], [7.69, 3.82, 8.77], [5.72, 9.19, 9.96], [3.95, 3.22, 3.44], [6.99, 1.61, 0.81], [5.65, 6.42, 4.35], [1.17, 9.1, 5.87], [3.82, 7.94, 6.4]]}}, "density": {"method": "The volume that VASP's r²SCAN+rVV10 gave after the learned potential's quench.", "known_error": "It was 4% from the measured density (root mean square) in 45 oxide glasses and dense films.", "g_per_cm3": 6.06}, "thermal_conductivity": {"method": "Calculated by the harmonic theory of Allen and Feldman, in r²SCAN+rVV10 without spin, by our plane-wave PAW DFT code. That relaxed the cell's atoms again at its volume, to 0.003 eV/Å, and found its force constants by perturbation theory, at 500 eV and Γ. They were interpolated to 4×4×4 wavevectors, with the long-ranged forces of the Born charges. A mode's diffusivity sums its couplings to the others by the heat flux, and we gave that sum's delta function a Gaussian's standard deviation of 0.99 meV, which is four spacings of the lower half of the modes. The modes have Bose–Einstein statistics, and the structure is frozen at every temperature. Anharmonicity, the long free paths of sound waves, any electrons' heat and a film's interfaces are left out.", "known_error": "It usually reads low, and it failed its check on films. For about 55 bulk oxide glasses at room temperature, it gave a median 0.8 of the measured value, and 0.65 to 1.1 for eight in ten. About a quarter of those were measured as diffusivities, which we multiplied by our own heat capacities. For 19 oxide and nitride films the median was 0.8 too, but that range was 0.5 to 1.6, and it predicted the changes between one laboratory's films no better than assuming none. In–Zn and In–Ga–Zn oxides read 0.45 to 0.75, and no oxide of Hf or Zr could be checked. Other temperatures are nearly unchecked, and the cold values can be much lower still, as Si₃N₄'s was at 100 K.", "at_300_k_w_per_m_k": 0.802, "along_x_y_and_z_at_300_k_w_per_m_k": [0.751, 0.877, 0.777], "by_temperature_w_per_m_k": {"100 K": 0.465, "150 K": 0.603, "200 K": 0.695, "250 K": 0.758, "300 K": 0.802, "400 K": 0.854, "500 K": 0.883, "600 K": 0.899}}, "dielectric_response": {"method": "Perturbation theory in r²SCAN+rVV10 by our DFT code, on a shifted 2×2×2 mesh, with the ions' part from the harmonic modes at Γ. One soft mode can dominate that part in a cell.", "known_error": "These weren't themselves checked against measurements. In 356 oxide cells both constants were a median 2% above those of a method in VASP, whose static constant erred by about 25% against measured oxides. That one was 1.6 to 1.8 times too high for five of nine films with much La or Zr, and only 0.4 to 0.6 of the four highest measured constants, those of Nb₂O₅, SrTa₂O₆, LaLuO₃ and a bismuth borate.", "electronic_dielectric_constant": 4.27, "static_dielectric_constant": 14.2, "mean_born_charges_e": {"O": -2.06, "Sn": 3.94, "Zn": 2.16}}, "run_times": ["r²SCAN+rVV10 relaxation, perturbation theory with a field and Allen–Feldman sums in our DFT code (98 atoms): 495 s on 16 vCPUs (AMD EPYC)."]}